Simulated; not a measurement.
{"formula": "BaMg2Au4Zn", "space_group": "R-3m", "property": "relaxed structure and formation energy", "method": {"name": "r²SCAN", "program": "dft", "known_error": "On alloys and other crystals with few anions or none in our tests, it missed measured formation enthalpies by 0.05 eV per atom and volumes by 1.5% on average. Its competing phases and elements may have used any of our builds. Put on one zero, their energies agreed within 0.13 meV per atom in nine of ten, but about one magnetic run in fifty ended in another state."}, "notes": ["A learned potential took the relaxation's first steps, and DFT finished it. No distortion of lower symmetry was looked for, except any that an order of spins or orbitals brings, so the crystal may be unstable against one.", "The values with spin–orbit coupling rest on a further run, with no atom moved. All the others leave it out.", "The hull is built from a list of measured and predicted phases of these elements, in the same method. Most of those were relaxed by a learned potential and then loosely by DFT, which in a few left the potential's cell as it was.", "In our tests the cohesive energies of 22 transition metals missed by 0.4 eV per atom on average, and a compound carries its elements' errors in proportion.", "The states at the Fermi level are averaged over about 0.1 eV.", "A label such as Au1 counts that element's sites, in the structure's order.", "The formation energy is relative to bcc Ba, hcp Mg, fcc Au and hcp Zn.", "Our list of phases has no other structure of this formula, so none was compared."], "values": {"formation_energy_eV_per_atom": -0.549, "energy_above_hull_meV_per_atom": 83, "cohesive_energy_eV_per_atom": 3.13, "band_gap_eV": 0.0, "states_at_fermi_level_per_eV_per_atom": 0.4, "unenhanced_sommerfeld_coefficient_mJ_per_K2_per_mol_of_atoms": 0.94, "density_g_per_cm3": 9.93, "volume_Å3_per_atom": 21.73, "magnetic_order": "none", "formation_energy_with_spin_orbit_eV_per_atom": -0.553, "band_gap_with_spin_orbit_eV": 0.0, "states_at_fermi_level_with_spin_orbit_per_eV_per_atom": 0.39, "dimensions_of_bonding": 3, "is_polar": false, "nearest_neighbours_Å": {"Au–Zn": 2.66, "Mg–Au": 2.75, "Ba–Au": 3.42}, "neighbours": {"Ba": "6 Au at 3.42 Å", "Mg": "7 Au (3 at 2.75 and 4 at 2.79 Å) and 3 Zn at 3.22 Å", "Au1": "3 Zn at 2.79 Å, 4 Mg at 2.79 Å and 6 Au (3 at 3.15 and 3 at 3.22 Å)", "Au2": "1 Zn at 2.66 Å, 3 Mg at 2.75 Å, 3 Au at 3.15 Å and 3 Ba at 3.42 Å", "Zn": "8 Au (2 at 2.66 and 6 at 2.79 Å) and 6 Mg at 3.22 Å"}, "shortest_distances_of_other_pairs_Å": {"Ba–Mg": 3.97}, "lowest_mixture_of_other_formulas": [{"formula": "MgAu", "space_group": "Pm-3m", "share_of_atoms": 0.5, "formation_energy_eV_per_atom": -0.61, "structure_is_from": "the Materials Project"}, {"formula": "BaAu2", "space_group": "P6/mmm", "share_of_atoms": 0.25, "formation_energy_eV_per_atom": -0.816, "structure_is_from": "the Materials Project"}, {"formula": "BaAu2Zn3", "space_group": "Cmcm", "share_of_atoms": 0.25, "formation_energy_eV_per_atom": -0.493, "structure_is_from": "our own calculations"}], "energy_above_that_mixture_meV_per_atom": 83}, "structure": {"cell": {"a": 4.555, "c": 29.017}, "sites": [["Ba", "3a", 0, 0, 0], ["Mg", "6c", 0, 0, 0.231], ["Au", "6c", 0, 0, 0.1348], ["Au", "6c", 0, 0, 0.4085], ["Zn", "3b", 0, 0, 0.5]], "relaxed_in": "r²SCAN", "before_relaxation": {"source": "a calculated one from the Alexandria database", "space_group": "R-3m", "cell": {"a": 4.601, "c": 29.322}, "sites": [["Ba", "3a", 0, 0, 0], ["Mg", "6c", 0, 0, 0.2315], ["Au", "6c", 0, 0, 0.1348], ["Au", "6c", 0, 0, 0.4076], ["Zn", "3b", 0, 0, 0.5]]}}, "notes_on_the_results": {"notes": ["No lower state came from starting with parallel spins."]}, "run_times": {"relaxation_and_ground_state": ["The learned potential PET-MAD, first guess at the structure, which DFT may not use (8 atoms): 13 s on 4 vCPUs (AMD EPYC).", "r²SCAN single point, 5 runs (8 atoms): from 8 s (242 k-points, light settings) to 14 s (578 k-points) on 4 vCPUs (AMD EPYC), summing to 60 s.", "r²SCAN relaxation, 2 runs (8 atoms): 7 s (256 k-points, 6 steps) and 13 s (578 k-points, 4 steps) on 16 vCPUs.", "r²SCAN single point with band energies (8 atoms, 338 k-points, bands at 156 k-points): 11 s on 16 vCPUs (AMD EPYC).", "r²SCAN single point with density of states (8 atoms, 100 k-points, 800-point k-mesh for the density of states): 14 s on 4 vCPUs (AMD EPYC).", "r²SCAN+SOC single point with density of states (8 atoms, 100 k-points, 800-point k-mesh for the density of states): 14 s on 16 vCPUs (AMD EPYC).", "Together these used 18 vCPU-minutes."]}}